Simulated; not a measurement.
{"formula": "Cs2YbFe(CN)6", "space_group": "Fm-3m", "property": "refractive index and optical absorption", "method": {"name": "r²SCAN by independent particles, moved to HSE06's gap, without excitons, local fields, phonons or spin–orbit coupling", "program": "dft", "known_error": "We have no test on compounds of ytterbium, and in our tests on 54 other crystals with direct gaps over 1.2 eV, it missed the refractive index measured below the gap by 3% on average."}, "notes": ["The onsets share the error of HSE06's gap. In our tests on two compounds of divalent ytterbium, HSE06's gap without spin–orbit coupling was 0.3 and 0.85 eV narrower than the measured one.", "HSE06 puts ytterbium's filled 4f levels too high, so a gap that starts from them is too narrow, and far too narrow with the coupling.", "The remaining notes are on the crystal's structure and ground state.", "r²SCAN binds trivalent Yb too weakly, by about 0.6 eV for each Yb atom beyond its usual error, and divalent YbCl₂ by 0.4, in our tests against measurement.", "r²SCAN puts ytterbium's filled 4f states too high, so the real gap may be much wider than r²SCAN's.", "With spin–orbit coupling a gap in r²SCAN is usually too narrow, so it needn't be nearer the real one than the gap without."], "caution": "Some of these results are doubtful; see the notes after them.", "structure": {"cell": {"a": 10.825}, "sites": [["Cs", "8c", 0.25, 0.25, 0.25], ["Yb", "4a", 0, 0, 0], ["Fe", "4b", 0.5, 0.5, 0.5], ["C", "24e", 0.327, 0, 0], ["N", "24e", 0.2188, 0, 0]], "relaxed_in": "r²SCAN", "starting_structure": "a calculated one from the Open Quantum Materials Database"}, "values": {"refractive_index_at_long_wavelengths": 1.81, "electronic_permittivity": 3.27, "refractive_index_at_589_nm": 1.94, "abbe_number": null, "onset_of_direct_absorption_at_1_per_μm_eV": 2.6, "onset_above_band_gap_eV": 0.03, "onset_of_direct_absorption_at_10_per_μm_eV": 2.69, "direct_absorption_at_589_nm_per_μm": 0, "efficiency_of_an_ideal_solar_cell_0.5_μm_thick_by_direct_absorption_percent": 10.3}, "ground_state": {"method": "r²SCAN", "program": "dft", "energy_above_hull_meV_per_atom": 0, "magnetic_order": "none"}, "notes_on_the_results": {"notes": ["The shift to HSE06's gap, of 1.60 eV, is probably set by d or f levels. It would then be false for the other transitions, and this spectrum far from the real one.", "Every transition is moved up by 1.60 eV, which makes the least direct gap 2.60 eV, as in HSE06. The band gap in HSE06 is 2.57 eV, and without phonons nothing is absorbed between the two.", "The transition across r²SCAN's least direct gap, at Γ, is weak: its Kane energy 2|p|²/m is 0.04 eV, as a mean over polarisations. Several states lie at each end, and the Kane energy is summed over those at one end. No transition at that point up to 3.0 eV higher has a mean Kane energy of 1 eV. But absorption is strong just above that gap, so the transition across the least direct gap doesn't describe the edge.", "Up to 10 eV, the mean ε₂, smoothed by 0.1 eV, has 6 peaks, of which the lowest in energy and the most prominent are 3.3 at 2.8 eV, 5.6 at 6.3 eV, 2.4 at 7.8 eV and 5.0 at 8.8 eV.", "The index rises by 0.3169 from 656 to 486 nm, for an Abbe number of 3.0, which doesn't count, since the crystal absorbs at or near those wavelengths.", "Sunlight (AM1.5G) offers 5.4 mA/cm² above the band gap of 2.57 eV, of which a film 500 nm thick on a mirror, with no reflection at its front, absorbs 4.9. With only the radiative loss of a perfect absorber with that gap, a film's efficiency would be 10.3%. That is as uncertain as the absorption near the edge.", "The shift exceeds the gap that it corrects, so the strength of the absorption near the edge is uncertain. r²SCAN misplaces the f levels of Yb, so the transitions from or to them are unreliable.", "Spin–orbit coupling, which is left out, narrows the least direct gap by 0.60 eV, and may move the onsets by as much. The absorption at 589 nm could then be much stronger. A solar cell's efficiency could be far from this one.", "If this gap lies between the filled and the empty d levels of Fe, HSE06 may overstate it, since in pyrite it sets such levels over 1 eV farther apart than GW does (Zhang and Jiang, 2021, Front. Chem. 9, 747972). The onsets would then be too high, and the index too low."]}, "run_times": {"this_property": ["HSE06 single point (16 atoms, 4×4×4 k-mesh): 38 s on 16 vCPUs (Intel Xeon).", "r²SCAN single point with independent-particle optics (16 atoms, 5×5×5 k-mesh, 128 bands, k·p interpolation between the k-points): 48 s on 4 vCPUs (Intel Xeon).", "r²SCAN single point with independent-particle optics (16 atoms, 5×5×5 k-mesh, 1 k-point for the optics, 33 empty bands): 25 s on 4 vCPUs (Intel Xeon).", "Together these used 15 vCPU-minutes."]}}